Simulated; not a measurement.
{"formula": "Ag14AuIn", "space_group": "Amm2", "property": "relaxed structure and formation energy", "method": {"name": "r²SCAN", "program": "dft", "known_error": "On alloys and other crystals with few anions or none in our tests, it missed measured formation enthalpies by 0.05 eV per atom and volumes by 1.5% on average. Its competing phases and elements may have used any of our builds. Put on one zero, their energies agreed within 0.13 meV per atom in nine of ten, but about one magnetic run in fifty ended in another state."}, "notes": ["A learned potential took the relaxation's first steps, and DFT finished it. No distortion of lower symmetry was looked for, except any that an order of spins or orbitals brings, so the crystal may be unstable against one.", "The values with spin–orbit coupling rest on a further run, with no atom moved. All the others leave it out.", "The hull is built from a list of measured and predicted phases of these elements, in the same method. Most of those were relaxed by a learned potential and then loosely by DFT, which in a few left the potential's cell as it was.", "In our tests the cohesive energies of 22 transition metals missed by 0.4 eV per atom on average, and a compound carries its elements' errors in proportion.", "The states at the Fermi level are averaged over about 0.1 eV.", "A label such as Ag1 counts that element's sites, in the structure's order.", "The formation energy is relative to fcc Ag, fcc Au and tetragonal In.", "Our list of phases has no other structure of this formula, so none was compared."], "values": {"formation_energy_eV_per_atom": -0.03, "energy_above_hull_meV_per_atom": 7, "cohesive_energy_eV_per_atom": 2.9, "band_gap_eV": 0.0, "states_at_fermi_level_per_eV_per_atom": 0.25, "unenhanced_sommerfeld_coefficient_mJ_per_K2_per_mol_of_atoms": 0.6, "density_g_per_cm3": 10.77, "volume_Å3_per_atom": 17.56, "magnetic_order": "none", "formation_energy_with_spin_orbit_eV_per_atom": -0.03, "band_gap_with_spin_orbit_eV": 0.0, "states_at_fermi_level_with_spin_orbit_per_eV_per_atom": 0.26, "dimensions_of_bonding": 3, "is_polar": true, "nearest_neighbours_Å": {"Ag–Ag": 2.88, "Au–In": 2.9}, "neighbours": {"Ag1, Ag2 and Ag5": "12 Ag at 2.88 to 2.92 Å [anticuboctahedron]", "Ag3": "11 Ag at 2.88 to 2.95 Å and 1 In at 2.94 Å [cuboctahedron]", "Ag4": "11 Ag at 2.90 to 2.93 Å and 1 Au at 2.93 Å [cuboctahedron]", "Ag6": "8 Ag at 2.89 to 2.95 Å, 2 Au at 2.91 and 2.93 Å and 2 In at 2.92 and 2.93 Å [anticuboctahedron]", "Ag7": "10 Ag at 2.89 to 2.94 Å, 1 Au at 2.94 Å and 1 In at 2.95 Å [cuboctahedron]", "Au": "2 In at 2.90 Å and 10 Ag (2 at 2.91, 4 at 2.93 and 4 at 2.94 Å) [anticuboctahedron]", "In": "2 Au at 2.90 Å and 10 Ag at 2.92 to 2.95 Å [anticuboctahedron]"}, "lowest_mixture_of_other_formulas": [{"formula": "Ag", "share_of_atoms": 0.625}, {"formula": "Ag8Au", "space_group": "I4/mmm", "share_of_atoms": 0.281, "formation_energy_eV_per_atom": -0.03, "structure_is_from": "Alexandria"}, {"formula": "AuIn2", "space_group": "Fm-3m", "share_of_atoms": 0.094, "formation_energy_eV_per_atom": -0.312, "structure_is_from": "the Materials Project"}], "energy_above_that_mixture_meV_per_atom": 7}, "structure": {"cell": {"a": 9.54, "b": 5.805, "c": 10.147}, "sites": [["Ag", "2a", 0, 0, 0], ["Ag", "2a", 0, 0, 0.5004], ["Ag", "4c", 0.2464, 0, 0.1648], ["Ag", "4c", 0.2487, 0, 0.6657], ["Ag", "4d", 0, 0.2502, 0.2502], ["Ag", "4e", 0.5, 0.2492, 0.0807], ["Ag", "8f", 0.247, 0.2492, 0.9164], ["Au", "2b", 0.5, 0, 0.8315], ["In", "2b", 0.5, 0, 0.3302]], "relaxed_in": "r²SCAN", "before_relaxation": {"source": "a calculated one from the Alexandria database", "space_group": "Amm2", "cell": {"a": 9.656, "b": 5.881, "c": 10.241}, "sites": [["Ag", "2a", 0, 0, 0], ["Ag", "2a", 0, 0, 0.4999], ["Ag", "4c", 0.2463, 0, 0.1655], ["Ag", "4c", 0.2481, 0, 0.6662], ["Ag", "4d", 0, 0.2499, 0.2501], ["Ag", "4e", 0.5, 0.2494, 0.0817], ["Ag", "8f", 0.2469, 0.2492, 0.9166], ["Au", "2b", 0.5, 0, 0.8325], ["In", "2b", 0.5, 0, 0.3311]]}}, "notes_on_the_results": {"notes": ["The relaxed crystal is itself among the listed phases, one from Alexandria.", "No lower state came from starting with parallel spins."]}, "run_times": {"relaxation_and_ground_state": ["The learned potential PET-MAD, first guess at the structure, which DFT may not use (16 atoms): 12 s on 4 vCPUs (Intel Xeon).", "r²SCAN single point, 2 runs (16 atoms): 40 s (32 k-points, spin-polarised) and 52 s (120 k-points, light settings) on 4 vCPUs (Intel Xeon).", "r²SCAN single point, 3 runs (16 atoms): from 13 s to 28 s (both of those: 120 k-points, spin-polarised, light settings) on 16 vCPUs, summing to 68 s.", "r²SCAN relaxation, 2 runs (16 atoms): 19 s (128 k-points, 9 steps) and 82 s (864 k-points, 6 steps) on 16 vCPUs.", "r²SCAN single point with band energies (16 atoms, 180 k-points, bands at 148 k-points): 88 s on 16 vCPUs (Intel Xeon).", "r²SCAN single point with density of states (16 atoms, 75 k-points, 600-point k-mesh for the density of states): 18 s on 16 vCPUs (AMD EPYC).", "r²SCAN+SOC single point with density of states (16 atoms, 75 k-points, 600-point k-mesh for the density of states): 2.6 min on 16 vCPUs (Intel Xeon).", "Together these used 2.0 vCPU-hours."]}}